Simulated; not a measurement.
{"formula": "SrZn(OH)4·H2O", "space_group": "P-1", "property": "electric field gradients and quadrupole couplings", "method": {"name": "r²SCAN", "program": "dft", "known_error": "In our tests on 74 crystals, 83 quadrupole couplings of various elements lay typically 10% from the measured ones, and within 25% four times in five, though small ones can be far off."}, "notes": ["The gradients are for atoms at rest. Vzz is the tensor's principal value of largest size. A coupling is the size of eQVzz/h, for the isotope's tabulated quadrupole moment Q (Stone, IAEA, INDC(NDS)-0833, 2021). A site's number counts its element's sites in the structure's order.", "Our tests had no ²H. Where water or a CH₃, NH₃ or NH₄ group turns, a measured coupling is an average, and can be far smaller.", "The remaining notes are on the crystal's structure and ground state.", "The gap in r²SCAN is typically 20 to 30% too narrow, by our tests."], "caution": "Some of these results are doubtful; see the notes after them.", "structure": {"cell": {"a": 6.166, "b": 6.324, "c": 7.764, "alpha": 74.98, "beta": 65.69, "gamma": 71.86}, "sites": [["Sr", "2i", 0.058, 0.4071, 0.2523], ["Zn", "2i", 0.4049, 0.7608, 0.23], ["O", "2i", 0.1771, 0.7861, 0.106], ["O", "2i", 0.1829, 0.8961, 0.7098], ["O", "2i", 0.247, 0.3256, 0.9091], ["O", "2i", 0.2805, 0.5144, 0.4307], ["O", "2i", 0.3341, 0.0324, 0.3393], ["H", "2i", 0.0511, 0.017, 0.7782], ["H", "2i", 0.1813, 0.1985, 0.9255], ["H", "2i", 0.236, 0.8129, 0.9682], ["H", "2i", 0.234, 0.9575, 0.5692], ["H", "2i", 0.4194, 0.3987, 0.4448], ["H", "2i", 0.49, 0.0598, 0.3182]], "relaxed_in": "r²SCAN", "starting_structure": "a calculated one from the Materials Project"}, "values": {"sites": {"Sr": {"Vzz_1e21_V_per_m2": 2.87, "asymmetry": 0.61, "isotope": "87Sr", "quadrupole_coupling_size_MHz": 21.2, "highest_NQR_line_MHz": 3.42}, "Zn": {"Vzz_1e21_V_per_m2": -2.75, "asymmetry": 0.86, "Vzz_axis": "at 52° to its shortest bond (to O)", "isotope": "67Zn", "quadrupole_coupling_size_MHz": 8.12, "highest_NQR_line_MHz": 2.2}, "O1": {"Vzz_1e21_V_per_m2": 11.9, "asymmetry": 0.39, "isotope": "17O", "quadrupole_coupling_size_MHz": 7.38, "highest_NQR_line_MHz": 2.15}, "O2": {"Vzz_1e21_V_per_m2": -10.6, "asymmetry": 0.95, "isotope": "17O", "quadrupole_coupling_size_MHz": 6.56, "highest_NQR_line_MHz": 1.75}, "O3": {"Vzz_1e21_V_per_m2": 12.2, "asymmetry": 0.5, "isotope": "17O", "quadrupole_coupling_size_MHz": 7.57, "highest_NQR_line_MHz": 2.18}, "O4": {"Vzz_1e21_V_per_m2": 12.6, "asymmetry": 0.44, "isotope": "17O", "quadrupole_coupling_size_MHz": 7.83, "highest_NQR_line_MHz": 2.27}, "O5": {"Vzz_1e21_V_per_m2": 11.0, "asymmetry": 0.42, "isotope": "17O", "quadrupole_coupling_size_MHz": 6.82, "highest_NQR_line_MHz": 1.98}, "H1": {"Vzz_1e21_V_per_m2": 2.74, "asymmetry": 0.12, "isotope": "2H", "quadrupole_coupling_size_MHz": 0.189, "highest_NQR_line_MHz": 0.148}, "H2": {"Vzz_1e21_V_per_m2": 4.36, "asymmetry": 0.04, "isotope": "2H", "quadrupole_coupling_size_MHz": 0.301, "highest_NQR_line_MHz": 0.229}, "H3": {"Vzz_1e21_V_per_m2": 4.31, "asymmetry": 0.02, "isotope": "2H", "quadrupole_coupling_size_MHz": 0.298, "highest_NQR_line_MHz": 0.225}, "H4": {"Vzz_1e21_V_per_m2": 2.41, "asymmetry": 0.11, "isotope": "2H", "quadrupole_coupling_size_MHz": 0.166, "highest_NQR_line_MHz": 0.129}, "H5": {"Vzz_1e21_V_per_m2": 4.53, "asymmetry": 0.03, "isotope": "2H", "quadrupole_coupling_size_MHz": 0.313, "highest_NQR_line_MHz": 0.237}, "H6": {"Vzz_1e21_V_per_m2": 4.02, "asymmetry": 0.03, "isotope": "2H", "quadrupole_coupling_size_MHz": 0.278, "highest_NQR_line_MHz": 0.21}}}, "ground_state": {"method": "r²SCAN", "program": "dft", "energy_above_hull_meV_per_atom": 0, "magnetic_order": "none"}, "notes_on_the_results": {"notes": ["Where the asymmetry is near 1, Vzz's sign and axis say little."]}, "run_times": {"this_property": ["r²SCAN single point with electric field gradients (26 atoms, 144 k-points): 8 s on 16 vCPUs (AMD EPYC)."]}}